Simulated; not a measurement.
{"formula": "Rb2Mg2HF5", "space_group": "P4/mmm", "property": "band gap", "method": {"name": "HSE06, without phonons or spin–orbit coupling, but for the values that name the coupling", "program": "dft"}, "structure": {"cell": {"a": 5.753, "c": 4.063}, "sites": [["Rb", "2e", 0, 0.5, 0.5], ["Mg", "1a", 0, 0, 0], ["Mg", "1c", 0.5, 0.5, 0], ["H", "1b", 0, 0, 0.5], ["F", "1d", 0.5, 0.5, 0.5], ["F", "4j", 0.2503, 0.2503, 0]], "relaxed_in": "r²SCAN", "starting_structure": "a calculated one, made by putting other elements into a structure from the Materials Project or the Crystallography Open Database and relaxing it with the learned potential PET-OMat"}, "values": {"band_gap_eV": 7.48, "gap_type": "indirect", "valence_top_at": "A", "conduction_bottom_at": "Γ", "least_direct_gap_eV": 7.6, "least_direct_gap_at": "A", "band_gap_with_spin_orbit_eV": 7.48}, "ground_state": {"method": "r²SCAN", "program": "dft", "energy_above_hull_meV_per_atom": 10, "band_gap_eV": 6.69, "magnetic_order": "none"}, "notes_on_the_results": {"notes": ["Spin–orbit coupling doesn't change the gap in r²SCAN on this structure, and so is taken not to change HSE06's."], "on_the_method": {"known_error": "In our tests on 19 halides to which it gave over 6 eV, HSE06 was 2 eV narrower than the measured gap on average."}}, "run_times": {"this_property": ["HSE06 single point with band energies (10 atoms, 54 k-points, bands at 4 k-points): 7 s on 16 vCPUs (Intel Xeon).", "r²SCAN+SOC single point with band energies (10 atoms, 72 k-points, with a search for the band edges over many further k-points): 8 s on 16 vCPUs (Intel Xeon).", "Together these used 4.0 vCPU-minutes.", "Of these, the runs added for a study of the band edges with spin–orbit coupling (methods run: r²SCAN+SOC) used 2.1 vCPU-minutes.", "A calculation may also rest on runs that weren't added for it."]}}